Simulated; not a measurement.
{"formula": "AgBi3O4Cl2", "space_group": "Amm2", "property": "orbital make-up of the electronic states", "method": {"name": "r²SCAN, with Löwdin's projections of the states", "program": "our DFT code", "known_error": "In our tests on 61 crystals, our DFT code and VASP agreed within 0.05 eV on a centre and 1 point on a share nine times in ten, but another choice of orbitals often changes a share by 10 to 60% of itself, and typically moves a centre by 0.1 eV, or by 0.3 for an early metal's d and 0.7 for a metal's p."}, "notes": ["Our DFT code projects the states on free atoms' orbitals, made orthogonal by Löwdin's method, and our own script averages over energy, so counts and shares are approximate.", "A shell's centre is the mean energy of the middle 80% of its filled states, over all its element's atoms, and its marks are the means around their 10% and 90% points. Its count includes its share of the bonds, so a formally empty shell has one too.", "What a shell has below the lowest energy that is counted, as in the 2s bands of N, O and F, is left out, so its count can be short.", "Energies are from the valence-band top, and states are counted down to −12 eV, or −17 for Bi 6s. A shell may have gaps between its marks, so its centre is a mean and needn't be a level. Weight in a distant band can pull a mark far out, and the centre too.", "The shares of the highest filled and the lowest empty state are means over any states that are degenerate with them. Those within 0.3 eV can differ, since a flatter band nearby can outweigh that state.", "The rest of the states lies in shells that aren't named, such as most elements' outer s, or in no orbital, as between the atoms. Most metals' empty p shells aren't projected on, so their neighbours' counts and shares take in part of that weight.", "These states are calculated without spin–orbit coupling, which would split Bi 6p.", "The remaining notes are on the crystal's structure and ground state.", "r²SCAN puts Cu's and Ag's filled d levels too high, so such a compound's gap is typically 0.8 to 1.5 eV too narrow, and can close.", "With spin–orbit coupling a gap in r²SCAN is usually too narrow, so it needn't be nearer the real one than the gap without."], "caution": "The crystal's structure or ground state is in some doubt; see the notes after the results.", "structure": {"cell": {"a": 5.5, "b": 5.517, "c": 12.144}, "sites": [["Ag", "2a", 0, 0, 0], ["Bi", "2a", 0, 0, 0.2879], ["Bi", "2b", 0.5, 0, 0.4754], ["Bi", "2b", 0.5, 0, 0.79], ["O", "8f", 0.2574, 0.2415, 0.379], ["Cl", "2a", 0, 0, 0.6346], ["Cl", "2b", 0.5, 0, 0.123]], "relaxed_in": "r²SCAN", "starting_structure": "a calculated one, made by putting other elements into a structure from the Materials Project or the Crystallography Open Database and relaxing it with the learned potential PET-OMat"}, "values": {"filled_shells": {"Ag 4d": {"electrons_per_atom": 9.9, "centre_eV": -1.33, "lower_mark_eV": -2.8, "upper_mark_eV": -0.3}, "Bi 6s": {"electrons_per_atom": 1.7, "centre_eV": -8.58, "lower_mark_eV": -10.4, "upper_mark_eV": -1.5}, "Bi 6p": {"electrons_per_atom": 1.4, "centre_eV": -3.64, "lower_mark_eV": -5.1, "upper_mark_eV": -1.3}, "O 2p": {"electrons_per_atom": 5.0, "centre_eV": -2.86, "lower_mark_eV": -6.1, "upper_mark_eV": -0.7}, "Cl 3p": {"electrons_per_atom": 5.6, "centre_eV": -2.23, "lower_mark_eV": -3.7, "upper_mark_eV": -1.0}}, "shares_within_0.3_eV_of_the_valence_band_top_percent": {"O 2p": 46, "Ag 4d": 46, "Cl 3p": 6, "the rest": 1}, "shares_within_0.3_eV_of_the_conduction_band_bottom_percent": {"Bi 6p": 64, "O 2p": 6, "Bi 6s": 5, "Cl 3p": 2, "the rest": 23}, "shares_of_the_highest_filled_state_percent": {"O 2p": 62, "Ag 4d": 37, "the rest": 1}, "shares_of_the_lowest_empty_state_percent": {"Bi 6p": 63, "Bi 6s": 7, "O 2p": 6, "the rest": 25}}, "ground_state": {"method": "r²SCAN", "program": "our DFT code", "energy_above_hull_meV_per_atom": 7, "magnetic_order": "none"}, "notes_on_the_results": {"notes": ["The remaining notes are on the crystal's structure and ground state.", "Another structure of this formula, one built by analogy with a form of LiBi₃O₄Cl₂, in space group Cmcm, lies 6 meV per atom below the crystal."]}, "run_times": {"this_property": ["Our DFT code, r²SCAN single point with density of states (10 atoms, 5×5×5 k-mesh, 1,210-point k-mesh for the density of states): 47 s on 16 vCPUs (Intel Xeon)."]}}